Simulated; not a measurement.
{"formula": "ZrNiH", "space_group": "Cmcm", "property": "Bader charges", "method": {"name": "r²SCAN, with Bader's analysis of the density", "program": "our DFT code", "known_error": "In our tests on over 100 crystals, our DFT code's and VASP's mean charges of an element differed by 0.01 e in the median, and by about 0.3 e at most, in perchlorates, where our DFT code's match a calculation with all the electrons."}, "notes": ["A Bader charge is not an oxidation state: in a salt it's usually smaller, and in an alloy it also counts how the atoms share the space.", "Our own script averages the atoms' charges, and gives any maximum of the density on a bond between two like atoms of a non-metal or metalloid to those atoms.", "Electrons between the atoms, as in an electride, count as an atom's unless the density has a maximum there."], "values": {"mean_charges_e": {"Zr": 1.63, "Ni": -0.97, "H": -0.66}, "mean_basin_volumes_Å3": {"Zr": 13.1, "Ni": 15.6, "H": 5.6}}, "structure": {"cell": {"a": 3.354, "b": 10.476, "c": 3.91}, "sites": [["Zr", "4c", 0, 0.1416, 0.25], ["Ni", "4c", 0, 0.4313, 0.25], ["H", "4c", 0, 0.7687, 0.25]], "relaxed_in": "r²SCAN", "starting_structure": "a calculated one from the Materials Project"}, "ground_state": {"method": "r²SCAN", "program": "our DFT code", "energy_above_hull_meV_per_atom": 82, "magnetic_order": "none"}, "run_times": {"this_property": ["Our DFT code, r²SCAN single point with Bader charges (6 atoms, 1,344 k-points): 13 s on 4 vCPUs (AMD EPYC)."]}}